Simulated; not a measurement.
{"formula": "Ti5AuZn4", "space_group": "Pmmm", "property": "relaxed structure and formation energy", "method": {"name": "r²SCAN", "program": "our DFT code", "known_error": "On alloys and other crystals with few anions or none in our tests, it missed measured formation enthalpies by 0.05 eV per atom and volumes by 1.5% on average. Its competing phases and elements may have used any of our builds. Put on one zero, their energies agreed within 0.13 meV per atom in nine of ten, but about one magnetic run in fifty ended in another state."}, "notes": ["The hull is built from a list of measured and predicted phases of these elements, in the same method. Most of those were relaxed by a learned potential and then loosely by DFT, which in a few left the potential's cell as it was.", "In our tests the cohesive energies of 22 transition metals missed by 0.4 eV per atom on average, and a compound carries its elements' errors in proportion.", "The states at the Fermi level are averaged over about 0.1 eV.", "A label such as Ti1 counts that element's sites, in the structure's order.", "The formation energy is relative to ω-Ti (lower in r²SCAN than its usual form), fcc Au and hcp Zn.", "Our list of phases has no other structure of this formula, so none was compared.", "r²SCAN can give a metal moments that are too large, or that the real one lacks, and can choose the wrong order."], "caution": "Some of these results are doubtful; see the notes after them.", "structure": {"cell": {"a": 2.848, "b": 3.89, "c": 14.164}, "sites": [["Ti", "1a", 0, 0, 0], ["Ti", "2q", 0, 0, 0.199], ["Ti", "2q", 0, 0, 0.3957], ["Au", "1h", 0.5, 0.5, 0.5], ["Zn", "2t", 0.5, 0.5, 0.0982], ["Zn", "2t", 0.5, 0.5, 0.2964]], "relaxed_in": "r²SCAN", "before_relaxation": {"source": "a calculated one from the Alexandria database", "space_group": "P4/mmm", "cell": {"a": 3.187, "c": 15.681}, "sites": [["Ti", "1a", 0, 0, 0], ["Ti", "2g", 0, 0, 0.196], ["Ti", "2g", 0, 0, 0.3926], ["Au", "1d", 0.5, 0.5, 0.5], ["Zn", "2h", 0.5, 0.5, 0.0981], ["Zn", "2h", 0.5, 0.5, 0.2929]]}}, "values": {"formation_energy_eV_per_atom": -0.299, "energy_above_hull_meV_per_atom": 30, "cohesive_energy_eV_per_atom": 3.57, "band_gap_eV": 0.0, "states_at_fermi_level_per_eV_per_atom": 0.51, "unenhanced_sommerfeld_coefficient_mJ_per_K2_per_mol_of_atoms": 1.19, "density_g_per_cm3": 7.38, "volume_Å3_per_atom": 15.69, "magnetic_order": "antiferromagnetic", "kind_of_order_is_decided_in_this_method": false, "net_moment_μB_per_formula_unit": 0.0, "formation_energy_with_spin_orbit_eV_per_atom": -0.309, "band_gap_with_spin_orbit_eV": 0.0, "states_at_fermi_level_with_spin_orbit_per_eV_per_atom": 0.51, "dimensions_of_bonding": 3, "is_polar": false, "nearest_neighbours_Å": {"Ti–Zn": 2.78, "Zn–Zn": 2.78, "Ti–Ti": 2.79, "Ti–Au": 2.83}, "neighbours": {"Ti1": "8 Zn at 2.78 Å and 4 Ti (2 at 2.82 and 2 at 2.85 Å) [cuboctahedron]", "Ti2": "8 Zn (4 at 2.78 and 4 at 2.80 Å) and 4 Ti (1 at 2.79, 1 at 2.82 and 2 at 2.85 Å) [cuboctahedron]", "Ti3": "4 Ti (1 at 2.79, 2 at 2.85 and 1 at 2.96 Å), 4 Zn at 2.79 Å and 4 Au at 2.83 Å [cuboctahedron]", "Au": "8 Ti at 2.83 Å, 2 Au at 2.85 Å and 2 Zn at 2.88 Å [cuboctahedron]", "Zn1": "4 Zn (1 at 2.78, 1 at 2.81 and 2 at 2.85 Å) and 8 Ti (4 at 2.78 and 4 at 2.80 Å) [cuboctahedron]", "Zn2": "8 Ti (4 at 2.78 and 4 at 2.79 Å), 3 Zn (1 at 2.81 and 2 at 2.85 Å) and 1 Au at 2.88 Å [cuboctahedron]"}, "lowest_mixture_of_other_formulas": [{"formula": "TiZn2", "space_group": "P6_3/mmc", "share_of_atoms": 0.6, "formation_energy_eV_per_atom": -0.29, "structure_is_from": "the Materials Project"}, {"formula": "Ti3Au", "space_group": "Pm-3n", "share_of_atoms": 0.4, "formation_energy_eV_per_atom": -0.387, "structure_is_from": "the Materials Project"}], "energy_above_that_mixture_meV_per_atom": 30}, "notes_on_the_results": {"notes": ["A learned potential took the first steps in at least one of the crystal's relaxations, and DFT finished the one that gave this structure. No distortion of lower symmetry was looked for, except any that an order of spins or orbitals brings, so the crystal may be unstable against one.", "The values with spin–orbit coupling rest on a further run, with no atom moved and the spins started along c. All the others leave it out. In our tests on six compounds, our DFT code and VASP differed by 0.01 eV per atom on average in the coupling's effect on the formation energy. The coupling's change in the states at the Fermi level is only rough, above all near a band's edge, since its tetrahedra aren't corrected for the bands' curvature.", "The crystal's relaxation began in space group P4/mmm with 10 atoms in the primitive cell, and didn't keep that symmetry.", "The magnetic order is undecided, since the orders that were compared may have ended in different structures or states."]}, "run_times": {"relaxation_and_ground_state": ["The learned potential PET-MAD, first guess at the structure, which DFT may not use (10 atoms): 18 s on 4 vCPUs (AMD EPYC).", "Our DFT code, r²SCAN single point, 28 runs: from 9 s (10 atoms, 196 k-points, light settings) to 63 s (20 atoms, 98 k-points, spin-polarised, light settings) on 4 vCPUs, summing to 8.7 min.", "Our DFT code, r²SCAN single point, 42 runs (spin-polarised): from 8 s (20 atoms, 128 k-points, light settings) to 95 s (40 atoms, 144 k-points) on 16 vCPUs, summing to 15 min.", "Our DFT code, r²SCAN relaxation, 19 runs (spin-polarised): from 13 s (10 atoms, 242 k-points, 5 steps) to 3.2 min (40 atoms, 72 k-points, 10 steps) on 16 vCPUs, summing to 13 min.", "Our DFT code, r²SCAN relaxation (10 atoms, 98 k-points, spin-polarised, 5 steps): 21 s on 4 vCPUs (AMD EPYC).", "Our DFT code, r²SCAN single point, 6 runs (spin-polarised): from 31 s (10 atoms, 50 k-points) to 7.0 min (20 atoms, 98 k-points, light settings) on 4 vCPUs, summing to 19 min.", "Our DFT code, r²SCAN single point, 7 runs (20 atoms, spin-polarised, light settings): from 48 s (128 k-points) to 5.1 min (120 k-points) on 16 vCPUs, summing to 18 min.", "Our DFT code, r²SCAN single point, 28 runs (spin-polarised): from 20 s (10 atoms, 240 k-points, light settings) to 12 min (20 atoms, 728 k-points) on 4 vCPUs (Intel Xeon), summing to 56 min.", "Our DFT code, r²SCAN single point, with its SCF unconverged, 3 runs (20 atoms, 120 k-points, spin-polarised, light settings): 4.0 to 13 min each on 4 vCPUs (Intel Xeon), summing to 27 min.", "Our DFT code, r²SCAN relaxation, 7 runs (spin-polarised): from 45 s (10 atoms, 288 k-points, 2 steps) to 4.7 min (20 atoms, 120 k-points, 5 steps) on 4 vCPUs (Intel Xeon), summing to 17 min.", "Our DFT code, r²SCAN relaxation (20 atoms, 300 k-points, spin-polarised, 4 steps): 3.6 min on 16 vCPUs (Intel Xeon).", "Our DFT code, r²SCAN single point with band energies (20 atoms, 288 k-points, bands at 148 k-points, spin-polarised): 74 s on 16 vCPUs (Intel Xeon).", "Our DFT code, r²SCAN single point with density of states (20 atoms, 72 k-points, 576-point k-mesh for the density of states, spin-polarised): 2.0 min on 4 vCPUs (Intel Xeon).", "Our DFT code, r²SCAN+SOC single point with density of states (20 atoms, 72 k-points, 576-point k-mesh for the density of states): 22 min on 16 vCPUs (Intel Xeon).", "Together these used 28 vCPU-hours."]}}